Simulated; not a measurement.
{"step": "HF* → F* + H*", "covered_by": "O*, 12 in the cell, or 10.7 a nm²", "face": "Mo(110)", "about": "Part of a network of reactions for the thermal atomic layer deposition of Mo on itself. The slab was cut from the crystal at rev-vdW-DF2's lattice (a = 3.149 Å), and is 6.7 Å thick, with its lowest 50% of atoms held. In rev-vdW-DF2's tests of this slab with Cl, CO and an adatom, a finer k-mesh than the energies' moved an energy of adsorption by up to 0.03 eV (1.5%), a wider cell (where the site was the same) by 0.02 eV (0.8%), and more held layers by 0.02 eV (0.9%), where the percentages are of those energies' mean size. ", "method": "Plane-wave PAW DFT in our DFT code. rev-vdW-DF2 made the structures and vibrations, from starts that learned potentials proposed, and r²SCAN+rVV10, optB88-vdW and RPBE are single points on those structures. optB88-vdW is close kin to rev-vdW-DF2, so their agreement shows little. RPBE has no dispersion, so it binds large fragments too weakly, to the slab and to each other. A star marks what is adsorbed. Energies are electronic, with no zero-point energy unless they say so. PET-MAD ran with D3 dispersion. The slab is Mo64, with its lowest 32 atoms held, in a cell of 1.12 nm² by 22.5 Å, with a dipole correction. Its k-mesh is 2×2 shifted for structures and 3×3 for energies, which are extrapolated from a Gaussian smearing of 0.2 eV. Each energy had a search for lower electronic states. rev-vdW-DF2's also tested for a magnet, and the other methods have spin only where it found one. In a bond or a structure the slab's atoms are marked (s) and the layer's (l), and z is from the slab's highest atom under the layer alone. Atoms count as bonded within 1.22 times the sum of their covalent radii plus 0.1 Å, and hollows of different stacking aren't told apart. Wavenumbers are with the slab held still, so by the reduced mass the stretch of a bond to one of its atoms is too low, by up to about half where that atom is much the lighter. The layer is held still too, so the stretch of a heavy atom's bond to one of its light atoms can be several times too low. The layer's copies are spectators, and whatever the equation names is added to them. Every structure has that same count, which stay whole on the slab but are arranged anew, and its energy is taken against the layer alone, as its own search arranged it, which needn't be the lowest way. What is added can squeeze the spectators into the rest of a small cell, which can cost more than on a wide face at this coverage. Only a metal atom that is added, bare or in a complex, may bond to spectators, and not if one of its ligands is their like. Any other bond to one counts as another species, and so as another step. Whether such a layer would form, or last at a process's temperature, isn't tested here. Each reactant and product is at its lowest found, in a cell of its own with the whole layer.", "the_layer_alone_in_rev-vdW-DF2": {"copies_by_their_bonds": {"O to 3 Mo": 11, "O to 4 Mo": 1}}, "search": "The learned potential PET-MAD began 18 scans and 40 guesses with the bonds half made, tried tops in 64 further arrangements of the spectators, and refined the lowest. DFT tried 3 of its lowest paths, and a lower one may exist. Moves between sites, of the spectators too, are taken to be faster than the step.", "known_errors": ["Against 15 barriers of small molecules on Ru, Rh, Ir and NiAl, derived from measurements (three are those of functionals that match molecular beams, one of them RPBE), the mean absolute error was 0.41 eV (46% of the mean size) in rev-vdW-DF2, 0.50 (55%) in r²SCAN+rVV10, 0.35 (39%) in optB88-vdW and 0.16 (18%) in RPBE. On average rev-vdW-DF2 put the 7 from the gas 0.56 eV (77%) too low, the 5 splittings on the surface 0.29 eV (31%) too low and the 3 recombinations 0.28 eV (22%) too high. In rev-vdW-DF2, 29 differences between them of over 0.2 eV (0.87 on average) were 58% off, and 86% had the right sign. So rev-vdW-DF2 missed our pass mark (0.2 eV and 25%, with differences under 50% off and 85% right in sign). RPBE met it. Trends between faces are barely tested. No measured case had a halogen, a precursor or a large ligand, or was on Mo or a silicide.", "That check is of clean faces. Among spectators only two values were checked, water's binding among O on Ru and CO's barrier to burning among O on Rh (with 0.44 of a layer, against the measured 0.5), and the mean absolute error was 0.18 eV (20% of the mean size) in rev-vdW-DF2, 0.33 (37%) in r²SCAN+rVV10, 0.18 (21%) in optB88-vdW and 0.27 (30%) in RPBE. These are too few for a pass.", "A lower arrangement may exist. A fragment that is no step's reactant has seldom had such a start.", "Of 161 random states and tops on covered faces, a search twice as long from another seed found one lower by over 0.1 eV for 29 (18%), by 1.12 eV at most, and only a higher one for 25. It found one for 1 of the 2 that had none.", "In 14 random cases with no spin in the narrower cells, VASP's r²SCAN+rVV10 gave the saddles' heights over their two ends within 0.008 eV of this program's on average (1.0% of their mean size), and 0.04 eV at worst."], "outcome": "The top is a saddle that was converged on DFT's forces, with a negative curvature along its mode. DFT relaxations from its two sides gave the structures before and after it. Those could stop at 0.05 eV/Å, so either may be a shelf and no true minimum.", "top_above_the_reactants_eV": {"covered": {"rev-vdW-DF2": 0.76, "r²SCAN+rVV10": 0.74, "optB88-vdW": 0.8, "RPBE": 0.83, "range": "0.09 eV, 12% of their mean size (0.06 eV without RPBE)"}, "clean": {"rev-vdW-DF2": 0.1, "r²SCAN+rVV10": 0.11, "optB88-vdW": 0.11, "RPBE": 0.16}}, "top_above_the_free_molecule_eV": {"covered": {"rev-vdW-DF2": 0.35, "r²SCAN+rVV10": 0.2, "optB88-vdW": 0.36, "RPBE": 0.79, "range": "0.59 eV, 139% of their mean size (0.16 eV without RPBE)", "signs": "agree"}, "clean": {"rev-vdW-DF2": -0.21, "r²SCAN+rVV10": -0.29, "optB88-vdW": -0.21, "RPBE": 0.11}}, "top_above_the_products_eV": {"covered": {"rev-vdW-DF2": 1.94, "r²SCAN+rVV10": 2.12, "optB88-vdW": 1.97, "RPBE": 1.81, "range": "0.31 eV, 16% of their mean size (0.18 eV without RPBE)"}, "clean": {"rev-vdW-DF2": 1.78, "r²SCAN+rVV10": 1.99, "optB88-vdW": 1.84, "RPBE": 1.62}}, "reaction_energy_eV": {"covered": {"rev-vdW-DF2": -1.18, "r²SCAN+rVV10": -1.38, "optB88-vdW": -1.17, "RPBE": -0.98, "range": "0.40 eV, 34% of their mean size (0.21 eV without RPBE)", "signs": "agree"}, "clean": {"rev-vdW-DF2": -1.68, "r²SCAN+rVV10": -1.88, "optB88-vdW": -1.73, "RPBE": -1.46}}, "rise_of_the_top_from_the_clean_face_eV": {"rev-vdW-DF2": 0.56, "r²SCAN+rVV10": 0.49, "optB88-vdW": 0.57, "RPBE": 0.67, "range": "0.18 eV, 31% of their mean size (0.08 eV without RPBE)", "signs": "agree"}, "rates": {"about": "By transition-state theory, at kT/h over the highest in free energy of the top and the two sides, with no tunnelling, diffusion or count of equivalent paths. Where two fragments meet, a constant is per site, and is to be multiplied by both coverages. The adsorbate's atoms vibrate harmonically on a rigid slab, with imaginary modes and those under 50 cm⁻¹ raised to that, which understates the entropy of what is loosely bound. They leave out the layer's own vibrations and the entropy of its arrangements.", "°C": [200, 300, 400], "forward": {"rev-vdW-DF2_zero_point_change_to_the_top_eV": -0.15, "rev-vdW-DF2_prefactor_over_the_top_at_300_°C_per_s": "4.9e+12", "log10_rate_constant_per_s": {"rev-vdW-DF2": [6.2, 7.4, 8.2], "r²SCAN+rVV10": [6.4, 7.6, 8.4], "optB88-vdW": [5.7, 7.0, 7.9], "RPBE": [5.5, 6.8, 7.7], "range": [0.9, 0.8, 0.7], "range_without_RPBE": [0.7, 0.6, 0.5]}}, "backward": {"rev-vdW-DF2_zero_point_change_to_the_top_eV": -0.08, "rev-vdW-DF2_prefactor_over_the_top_at_300_°C_per_s": "2.4e+13", "log10_rate_constant_per_s": {"rev-vdW-DF2": [-6.6, -3.0, -0.5], "r²SCAN+rVV10": [-8.4, -4.5, -1.8], "optB88-vdW": [-6.9, -3.3, -0.7], "RPBE": [-5.2, -1.9, 0.5], "range": [3.2, 2.6, 2.3], "range_without_RPBE": [1.8, 1.5, 1.3]}}, "from_the_gas": {"about": "Of an ideal gas that is trapped at every collision, and then either leaves or takes this step, on 15 sites a nm². It assumes a free way to where the path begins, which may be a ready hole in the layer, so the real chance may be orders of magnitude lower.", "collisions_per_site_and_s_at_10_Pa": [18000.0, 16000.0, 15000.0], "log10_chance_per_collision_if_the_way_in_is_free": {"rev-vdW-DF2": [-5.1, -4.6, -4.2], "r²SCAN+rVV10": [-3.5, -3.3, -3.0], "optB88-vdW": [-5.2, -4.7, -4.2], "RPBE": [-9.8, -8.4, -7.4], "range": [6.3, 5.1, 4.4], "range_without_RPBE": [1.7, 1.4, 1.2]}}}, "in_rev-vdW-DF2": {"apart": {"HF*": "F to 1 Mo", "F*": "F to 3 Mo", "H*": "H to 2 Mo"}, "along_the_path": {"before": {"eV_against_the_top_on_the_structures_mesh": -0.64, "parting_F1–H2_Å": 0.96, "bonded": "no bond to the slab"}, "top": {"eV_against_the_top_on_the_structures_mesh": 0.0, "parting_F1–H2_Å": 1.18, "bonded": "F to 1 Mo; H to 1 Mo"}, "after": {"eV_against_the_top_on_the_structures_mesh": -1.89, "parting_F1–H2_Å": 2.83, "bonded": "F to 3 Mo; H to 3 Mo"}}, "at_the_top": {"bonds_to_the_slab_Å": {"F1–Mo(s)": [2.31], "H2–Mo(s)": [2.04]}, "own_bonds_Å": {"F1–H2": 1.18}, "bader_charge_e": -0.38, "bader_charges_e": {"F1": -0.64, "H2": 0.25}, "work_function_eV": {"the_layer_alone": 5.94, "with_it": 6.08}, "wavenumbers_cm-1": "1021i 93 201 381 703 1123", "to_the_nearest_spectators_Å": ["H2–O(l) 2.26", "F1–O(l) 2.73", "F1–O(l) 2.74"], "structure_Å": "F1 0.00 0.00 1.79; H2 1.00 -0.36 1.27; Mo(s) -1.15 0.90 0.00; Mo(s) 1.66 0.90 -0.20; O(l) 1.02 -2.61 1.08; O(l) -2.64 0.04 1.08; O(l) -0.61 2.57 1.05"}}, "run_times": ["a search for a fragment's layers with the learned potential PET-MAD (89 atoms): 1,288 s on 16 vCPUs (AMD EPYC).", "anneals by molecular dynamics, and relaxations with a learned potential, and not DFT (76 atoms): 125 s on one shared H100.", "relaxations with a learned potential, and not DFT (76 atoms): 2 s on one shared H100.", "rev-vdW-DF2 relaxation of a slab in our DFT code, 5 runs (76 atoms): 40 to 88 s each on 16 vCPUs (AMD EPYC, Intel Xeon).", "rev-vdW-DF2 single point on a slab in our DFT code, with a search for lower electronic states, 3 runs (76 to 78 atoms): 17 to 340 s each on 16 vCPUs (AMD EPYC).", "a search for a fragment's poses with the learned potential PET-MAD (66 atoms): 83 s on 16 vCPUs (AMD EPYC).", "a search for a step's saddles with the learned potential PET-MAD, 2 runs (66 to 78 atoms): 388 to 1,158 s each on 16 vCPUs (AMD EPYC, Intel Xeon).", "a search for a fragment's poses among spectators with the learned potential PET-MAD (78 atoms): 228 s on 16 vCPUs (AMD EPYC).", "rev-vdW-DF2 search for a saddle and its ends in our DFT code, with the learned potential PET-MAD choosing the steps (78 atoms): 1,694 s on 16 vCPUs (Intel Xeon).", "r²SCAN+rVV10 single point on a slab in our DFT code, with a search for lower electronic states, 2 runs (76 to 78 atoms): 117 to 236 s each on 16 vCPUs (AMD EPYC, Intel Xeon).", "optB88-vdW single point on a slab in our DFT code, with a search for lower electronic states, 2 runs (76 to 78 atoms): 35 to 49 s each on 16 vCPUs (AMD EPYC).", "RPBE single point on a slab in our DFT code, with a search for lower electronic states, 2 runs (76 to 78 atoms): 31 to 82 s each on 16 vCPUs (AMD EPYC, Intel Xeon).", "rev-vdW-DF2 force constants of an adsorbate by finite differences in our DFT code (78 atoms): 170 s on 16 vCPUs (AMD EPYC)."]}